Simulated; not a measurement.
{"formula": "Cs3NaBe2F8", "space_group": "P-3m1", "property": "spin–orbit splittings at the band edges", "method": {"name": "r²SCAN with spin–orbit coupling", "program": "dft", "known_error": "In our tests on 11 semiconductors with no atom heavier than tellurium, r²SCAN's split-off energies were typically 5% under the measured ones (in Carrier and Wei, arXiv:cond-mat/0403409), while its gaps are usually too narrow, and its spin splittings have had only one test against measurement (Sakano et al., arXiv:1205.3005)."}, "notes": ["The bands, and so the gap, were made self-consistent with spin–orbit coupling, with no atom moved.", "The crystal has an inversion, which with time reversal keeps every level twofold, so no band's spins are split.", "The remaining notes are on the crystal's structure and ground state.", "The gap of a halide in r²SCAN is typically 25 to 35% too narrow, by our tests."], "structure": {"cell": {"a": 5.931, "c": 7.857}, "sites": [["Cs", "1a", 0, 0, 0], ["Cs", "2d", "1/3", "2/3", 0.3026], ["Na", "1b", 0, 0, 0.5], ["Be", "2d", "1/3", "2/3", 0.7369], ["F", "2d", "1/3", "2/3", 0.9311], ["F", "6i", 0.1896, 0.8104, 0.6677]], "relaxed_in": "r²SCAN", "starting_structure": "a calculated one, made by putting other elements into a structure from the Materials Project or the Crystallography Open Database and relaxing it with the learned potential PET-OMat"}, "values": {"r²SCAN_gap_without_the_coupling_eV": 7.8, "r²SCAN_gap_with_the_coupling_eV": 7.8, "valence_top_at": "K", "conduction_bottom_at": "Γ", "valence_spin_splitting_meV": 0, "valence_spin_splitting_coefficient_α_eV_Å": 0, "conduction_spin_splitting_meV": 0, "conduction_spin_splitting_coefficient_α_eV_Å": 0}, "ground_state": {"method": "r²SCAN", "program": "dft", "energy_above_hull_meV_per_atom": 5, "magnetic_order": "none"}, "notes_on_the_results": {"notes": ["Without the coupling, neither edge is a threefold level that lies clear of the other bands, so no split-off energy is given."]}, "run_times": {"this_property": ["r²SCAN+SOC single point with band energies (14 atoms, 48 k-points, with a search for the band edges over many further k-points): 12 s on 16 vCPUs (Intel Xeon)."]}}